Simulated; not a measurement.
{"formula": "TlGaOS", "space_group": "Pca2_1", "property": "electric field gradients and quadrupole couplings", "method": {"name": "r²SCAN+rVV10", "program": "dft", "known_error": "In our tests on 74 crystals, 83 quadrupole couplings of various elements lay typically 10% from the measured ones, and within 25% four times in five, though small ones can be far off."}, "notes": ["The gradients are for atoms at rest. Vzz is the tensor's principal value of largest size. A coupling is the size of eQVzz/h, for the isotope's tabulated quadrupole moment Q (Stone, IAEA, INDC(NDS)-0833, 2021).", "Spin–orbit coupling is left out, which can move the gradients at and beside Tl. In our tests it moved some heavy elements' by next to nothing, and Bi's in Bi₂Se₃ by over half.", "We haven't compared a gradient at Tl with measurement, so the known error doesn't cover it.", "The remaining notes are on the crystal's structure and ground state.", "The gap in r²SCAN+rVV10 is typically 20 to 30% too narrow, by our tests.", "With spin–orbit coupling a gap in r²SCAN+rVV10 is usually too narrow, so it needn't be nearer the real one than the gap without."], "caution": "Some of these results are doubtful; see the notes after them.", "values": {"sites": {"Tl": {"Vzz_1e21_V_per_m2": -9.08, "asymmetry": 0.99}, "Ga": {"Vzz_1e21_V_per_m2": -6.58, "asymmetry": 0.49, "Vzz_axis": "at 65° to its shortest bond (to O)", "isotope": "69Ga", "quadrupole_coupling_size_MHz": 27.2, "highest_NQR_line_MHz": 14.1}, "O": {"Vzz_1e21_V_per_m2": -9.72, "asymmetry": 0.13, "isotope": "17O", "quadrupole_coupling_size_MHz": 6.02, "highest_NQR_line_MHz": 1.8}, "S": {"Vzz_1e21_V_per_m2": 9.67, "asymmetry": 0.22, "isotope": "33S", "quadrupole_coupling_size_MHz": 16.2, "highest_NQR_line_MHz": 8.18}}}, "structure": {"cell": {"a": 5.615, "b": 11.299, "c": 5.228}, "sites": [["Tl", "4a", 0.006, 0.1211, 0], ["Ga", "4a", 0.0827, 0.4234, 0.4332], ["O", "4a", 0.1307, 0.4715, 0.0925], ["S", "4a", 0.0005, 0.2374, 0.4951]], "relaxed_in": "r²SCAN+rVV10", "starting_structure": "a calculated one from the Open Quantum Materials Database"}, "ground_state": {"method": "r²SCAN+rVV10", "program": "dft", "energy_above_hull_meV_per_atom": 39, "magnetic_order": "none"}, "notes_on_the_results": {"notes": ["By Löwdin's projections, Ga's p orbital along the axis of Vzz holds 0.53 electrons, and the two across it 0.41 each on average. These counts move charge from anions to cations, so they compare only between sites with like neighbours, and to about 0.03 electron. In our tests an imbalance of under 0.2 electron followed the gradient poorly.", "Where the asymmetry is near 1, Vzz's sign and axis say little.", "The remaining notes are on the crystal's structure and ground state.", "The crystal's relaxation began in space group P2_1 with 16 atoms in the primitive cell, and ended within 0.03 Å of the higher symmetry of space group Pca2_1."]}, "run_times": {"this_property": ["r²SCAN+rVV10 single point with electric field gradients (16 atoms, 120 k-points): 18 s on 16 vCPUs (Intel Xeon).", "r²SCAN+rVV10 single point (16 atoms, 120 k-points): 26 s on 16 vCPUs (Intel Xeon).", "Together these used 12 vCPU-minutes."]}}